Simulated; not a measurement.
{"defect": "a vacancy of O", "place": "2.8 Å into the amorphous SiO₂ from interface 3, the second interface of SiO₂ with HfO₂", "stack": "HfO₂/SiO₂ on Si(001) (model 2)", "series": ["the O vacancy in a stack of HfO₂/SiO₂ on Si(001) (model 2), by its depth at interface 3, the second interface of SiO₂ with HfO₂"], "model": "The clean cell has 289 atoms and is 10.9 × 10.9 Å in the plane. It repeats 16 Å of Si, 6 Å of amorphous SiO₂, 11 Å of amorphous HfO₂ and 6 Å of amorphous SiO₂, with no vacuum. The cell is a periodic stack of 16 Å of Si(001), at its own r²SCAN lattice in the plane, and 11 Å of amorphous HfO₂, of about 9.3 g/cm³, with 6 Å of amorphous SiO₂ between them on each side. The channel's two faces have 24 Si–O and 4 Si–H bonds, and 2 Si–Si between their own atoms. The film has just enough oxygen to close every shell. The learned potentials NEP89 and PET-MAD melted the film and cooled it over about 160 ps, with restraints that kept the faces' chosen bonds, the layers and a small dipole, and kept it from crystallising. It was chosen from several such quenches for a clean gap and a weak field in the channel, in r²SCAN. r²SCAN made and undid 48 defects in it, to let it settle, and relaxed its atoms and its period. A real interface has many local structures, and this is only one model. The disorder of so small a cell leaves a built-in field of about 0.6 V/nm in the film, in HSE06, which shifts its levels with depth.", "method": "Plane-wave PAW DFT in our DFT code, with waves that fade out about a cutoff of 510 eV and end at 561, the one k-point (¼, ¼, ¼) and 0.01 eV of Gaussian smearing. The meta-GGA r²SCAN and the screened hybrid HSE06 each relaxed all the atoms, at a fixed lattice. The learned potential PET-MAD, which knows no charge, relaxed 48 starts near this site and proposed 16 forms. Rough neutral single points, and then the relaxed states' orbitals, suggested which charges could be stable with the Fermi level between about -1.6 and 2.7 eV on HSE06's scale below. No charge past ±4 was tried, nor past ±2 in a cell that differs from the clean one only by an O atom or an added H. r²SCAN relaxed the likeliest forms, and some that were built by rule, with the charge +2, +1 or 0. In each charge that it held, it also relaxed any new form among the lowest two that another learned potential found from those forms and 32 or more distortions. That search had two rounds, whose starts and forms are counted together, repeats included. The second had more and other distortions, and handed up to twice as many forms to r²SCAN. HSE06 relaxed the lowest of them and further starts, with the charge +2, +1 or 0. Each charge's lowest state was then solved again, in every functional, with a free spin and a search for lower electronic states. A charge counts only if it stays at the defect. Its periodic images are removed by this study's own solution of Komsa and Pasquarello's model, with a Gaussian charge and a fitted dipole between layers of calculated permittivity, lined up at the far atoms. As a check, HSE06 relaxed each state again in a cell of twice the area, without that search. A layer's band edges are calculated apart, in the same functional on a k-mesh, and lined up by the potential at its inner atoms. They are the bulk material's, and lack a thin layer's confinement, though a monolayer's are those of the lone sheet. A crystal's have r²SCAN's shift from spin–orbit coupling, which nothing else has, and a glass's lie in the tails of its bands. No energy has vibrations or temperature.", "known_errors": "Against 10 measured levels of dangling bonds at Si and SiC under SiO₂, HSE06 was 0.58 eV off on average (28% of the gap). That failed our check, as it did no better between like cases than predicting no change. On Si its +1/0 levels were on average 0.31 eV too low (28%), and its 0/−1 levels 0.13 eV too high (12%). On SiC those of a C adatom over a second-layer C, which may not be the measured centre, were 2.01 eV too high (62%). Against 46 measured levels of main-group defects in bulk crystals, placed in the middle of such stacks' channels, HSE06 gave a value for 43, and was 0.13 eV off on average (7% of the gap). That missed our marks, but beat predicting no change between like cases. Against 24 measured levels of transition metals placed likewise, HSE06 was 0.18 eV off on average (13% of the gap). That passed our check. Against 9 measured levels in insulators, which are less surely assigned, HSE06 gave a value for 7, and was 0.54 eV off on average (8% of the insulator's calculated gap), mostly too low. That missed our marks, but beat predicting no change between like cases. Against 36 measured valence offsets at insulators, HSE06 was 0.73 eV off on average (36% of their size), mostly too low. That missed our marks, but beat predicting no change between like cases. HSE06's isotropic hyperfine couplings were a median of 22% from 9 measured ones. That missed our marks, but beat predicting no change between like cases. This stack's HSE06 barrier for holes from Si into amorphous SiO₂, as a mean over its interfaces, is 0.63 eV (14%) under the median of 4 laboratories' measurements. This stack's HSE06 barrier for holes from amorphous HfO₂ into amorphous SiO₂, as a mean over its interfaces, is 0.32 eV (32%) under the median of 2 laboratories' measurements. This stack's HSE06 barrier for electrons from the valence edge of Si into amorphous SiO₂, as a mean over its interfaces, is 0.60 eV (14%) under the median of 2 laboratories' measurements. A 4×4 k-mesh moved r²SCAN's formation energies of seven defects by up to 0.03 eV (about 1%) in a stack on Si that is 12 Å wide, and a Si vacancy's by 0.18 eV (about 5%) in one of 11 Å. The search for forms had one round unless the method says two, and it can miss a lower one, above all in a glass. After one round, a harder search put some charge over 0.1 eV lower in r²SCAN in 18 of 70 random defects, by 0.55 eV on average (19% of those formation energies) and up to 1.3. After two, a third round did so in 8 of 50 others, by 0.47 eV on average (23% of those formation energies) and up to 1.0. A state with fewer than two unpaired electrons had our DFT code's light search for lower electronic states, and its standard one lowered none of 180 such states. In 139 defects, VASP's r²SCAN levels on the same structures differed by 0.02 eV on average (0.8% of the first layer's HSE06 gap).", "notes": ["In charge +1 the atoms ended in different forms in HSE06 and r²SCAN, so part of their difference is one of structure.", "In HSE06's charge +1 the defect's rebonding has left Si6 short of a bond, about 6 Å away and 0.8 Å into the Si from interface 4, the lower (001) face of Si under SiO₂. In charge +1 an unpaired electron is centred there. A carrier on such an atom counts as staying at the defect, but the place given and the model of the images don't follow it there. ", "In HSE06's charge +1 one of the stack's own H atoms has left its bond (Si6–H116), which makes another defect. Its energy and levels include that reaction.", "In a cell of twice the area, charge +1 relaxed to other bonds, which is part of its change there.", "In HSE06's charge +2 the atoms that have moved or rebonded reach nearly or right across the cell, so that form may need its own periodic images. ", "The defect may have further levels in its own layer's wider gap, since a charge whose orbital lies in the bands of Si can't be kept on it here.", "At a level outside the gap of Si, one of the two charges would in time give its carrier to those bands. It stays at the defect here, since this thin cell's gap is wider or its own atoms hold it."], "conventions": "Edges, levels and orbitals count from each functional's own valence edge of Si, where that layer comes nearest to the defect. A formation energy has the Fermi level there, and exchanges atoms with O₂ molecules. Atoms keep their numbers in the clean stack. The near atoms' places count from the defect's centre, with z across the layers. Each is at its periodic image nearest that, so a bond may cross the cell's edge. An IAO charge is an atom's charge in our DFT code's intrinsic atomic orbitals. A distortion includes any shift of whole layers against each other, which so small a cell can exaggerate.", "band_edges_eV": {"r²SCAN": {"Si": {"valence": 0.0, "conduction": 0.76}, "amorphous HfO₂": {"valence": -2.27, "conduction": 2.17}, "amorphous SiO₂": {"valence": -3.06, "conduction": 3.3}}, "G₀W₀ from HSE06, in the bulk crystal, on HSE06's scale, with no like correction to the defect's levels": {"known_error": "G₀W₀'s edges aren't shown to be better than the hybrids'. It has no vertex terms or vibrations, its gap of Si is 1.41 eV, or 26% over the 1.12 measured at room temperature, and a start from r²SCAN made seven crystals' gaps 6 to 15% narrower.", "Si": {"valence": -0.55, "conduction": 0.86}}}, "lowest held charges as the Fermi level rises through the gap of Si": {"r²SCAN": ["0"]}, "charge_transition_levels": [{"charges": "+2/+1", "against Si": {"in the gap": ["HSE06", "HISS", "TASK", "r²SCAN"]}}, {"charges": "+2/0", "eV": {"r²SCAN": -0.95}, "against Si": {"under the valence edge": ["HSE06", "HISS", "TASK", "r²SCAN"]}}, {"charges": "+1/0", "eV": {"r²SCAN": -2.27}, "against Si": {"under the valence edge": ["HSE06", "HISS", "TASK", "r²SCAN"]}}], "charge_states": [{"charge": "+2", "formation_energy_eV": {"r²SCAN": 7.54}, "higher_forms_without_the_electronic_search": {"r²SCAN": [{"eV_higher": 0.08, "net_spin_moment_mu_B": 0, "new_bonds_angstrom": {"H116–Si155": 1.61, "O236–Si286": 1.71}, "broken_bonds_angstrom": {"Hf132–O177": 3.26, "Hf183–O272": 3.85, "Hf213–O262": 3.38, "O248–Hf252": 3.09}}]}}, {"charge": "+1", "formation_energy_eV": {"r²SCAN": 7.91}, "higher_forms_without_the_electronic_search": {"r²SCAN": [{"net_spin_moment_mu_B": 1, "new_bonds_angstrom": {"Hf161–O186": 2.51, "O173–Hf231": 2.56, "O236–Si286": 1.72}, "broken_bonds_angstrom": {"Hf148–O278": 2.89, "Hf172–O207": 2.87, "O248–Hf252": 3.1}}]}}, {"charge": "0", "formation_energy_eV": {"r²SCAN": 5.64}}], "agreement_of_the_functionals": {"formation_energies_of_one_sign": "3 of 3"}, "run_times": ["r²SCAN relaxation in our DFT code, 2 runs (288 to 289 atoms): 183 to 465 s each on 16 vCPUs (AMD EPYC, AMD EPYC 9755).", "search of the defect's forms with the learned potential PET-MAD, 2 runs (288 atoms): 392 to 519 s each on 16 vCPUs (AMD EPYC, Intel Xeon).", "r²SCAN single point with a search for lower states in our DFT code (289 atoms): 187 s on 32 vCPUs (AMD EPYC).", "r²SCAN rough single points on the proposed forms in our DFT code, 4 runs (288 atoms): 212 to 564 s each on 16 vCPUs (AMD EPYC 9755, Intel Xeon 6975P-C, Intel Xeon Platinum 8259CL).", "r²SCAN relaxation in our DFT code, 13 runs (288 to 289 atoms): 16 to 51 s each on one H100.", "relaxations with a learned potential, and not DFT, 6 runs (288 atoms): 8 to 17 s each on one shared H100.", "r²SCAN single point with a search for lower states in our DFT code, 4 runs (288 atoms): 20 to 31 s each on one H100.", "HSE06 relaxation in our DFT code (289 atoms): 627 s on 32 vCPUs (AMD EPYC).", "HSE06 single point with a search for lower states in our DFT code (289 atoms): 73 s on one H200.", "HSE06 relaxation in our DFT code, 8 runs (288 to 577 atoms): 29 to 256 s each on one H100.", "HSE06 single point with a search for lower states in our DFT code, 4 runs (288 atoms): 67 to 371 s each on one H100.", "HISS single point with a search for lower states in our DFT code, 3 runs (288 atoms): 85 to 96 s each on one H100.", "HISS single point with a search for lower states in our DFT code (289 atoms): 122 s on one H200.", "TASK single point with a search for lower states in our DFT code, 3 runs (288 atoms): 20 to 21 s each on one H100.", "TASK single point with a search for lower states in our DFT code (289 atoms): 224 s on 32 vCPUs (AMD EPYC).", "HSE06 relaxation in our DFT code (578 atoms): 91 s on one H200."]}